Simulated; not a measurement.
{"formula": "YbAgGe", "space_group": "P-62m", "property": "the elastic constants, and the bulk, shear and Young's moduli", "method": {"name": "small strains, starting from the crystal as relaxed in MS2", "program": "VASP 6.6.1", "run_in": "MS2", "as_run": ["VASP strained the relaxed crystal, in MS2."], "in_general": "The cell is strained slightly along each independent direction, its atoms are relaxed, and the elastic constants are read from the stresses, in the ground state's own method and magnetic order. The moduli are Hill's means for a dense polycrystal at 0 K. They say how a perfect crystal gives at first, and nothing of when it yields or breaks. Our DFT code, VASP or ABINIT gives the forces and stresses, and our own scripts fit the constants to them. Outside our DFT code they also relax the atoms, and they correct VASP's stress for its cutoff."}, "notes": ["VASP strained the relaxed crystal, in MS2."], "structure": {"cell": {"a": 6.994, "c": 4.226}, "sites": [["Yb", "3f", 0.4227, 0, 0], ["Ag", "3g", 0.755, 0, 0.5], ["Ge", "1a", 0, 0, 0], ["Ge", "2d", "1/3", "2/3", 0.5]], "relaxed_in": "MS2", "starting_structure": "a measured one from the Crystallography Open Database"}, "values": {"bulk_modulus_in_GPa": null, "shear_modulus_in_GPa": null, "Young's_modulus_in_GPa": null}, "notes_on_the_results": {"notes": ["Stiffness: no result. A strained cell's calculation didn't finish."], "on_the_method": {"caveats": ["Its ground state is ferrimagnetic by opposed spins, unequal in size or number, on sites that are all alike in the starting structure."]}}, "run_times": {"this_calculation": ["VASP, MS2 single point (9 atoms, 288 k-points, spin-polarised, light settings): 4.7 h on 4 vCPUs (Intel Xeon).", "VASP, MS2 single point (18 atoms, 180 k-points, spin-polarised): 8.5 h on 16 vCPUs (AMD EPYC).", "The learned potential PET-OMat, finite-difference Hessian to precondition DFT's relaxation, 3 runs: from 6 s (18 atoms) to 11 s (9 atoms) on 4 vCPUs (AMD EPYC), summing to 28 s.", "VASP, MS2 relaxation, unfinished (18 atoms, 180 k-points, spin-polarised): 5.0 h on 32 vCPUs (Intel Xeon).", "VASP, MS2 relaxation in a fixed cell for the elastic constants, unfinished (9 atoms, 1,134 k-points, spin-polarised): 5.0 h on 32 vCPUs (AMD EPYC).", "Together these used 474 vCPU-hours."]}}